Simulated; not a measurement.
{"formula": "BaYbCo4O7", "space_group": "Cc", "property": "orbital make-up of the electronic states", "method": {"name": "r²SCAN+U (U = 2.3 eV on Co), with Löwdin's projections of the states", "program": "our DFT code", "known_error": "In our tests on eleven compounds of Cr to Ni, VASP's U, which acts on other orbitals than our DFT code's, gave the d states 1 to 9 points more of the valence edge, in one made the lowest empty state another band's, and moved the d states' centre up by up to 0.4 eV and the anion's p down by up to 0.6 in the five where those were compared, while another choice of orbitals often changes a share by 10 to 60% of itself."}, "notes": ["Our DFT code projects the states on free atoms' orbitals, made orthogonal by Löwdin's method, and our own script averages over energy, so counts and shares are approximate.", "A shell's centre is the mean energy of the middle 80% of its filled states, over all its element's atoms, and its marks are the means around their 10% and 90% points. Its count includes its share of the bonds, so a formally empty shell has one too.", "What a shell has below the lowest energy that is counted, as in the 2s bands of N, O and F, is left out, so its count can be short.", "Energies are from the valence-band top, and states are counted down to −12 eV, or −17 for Ba 5p. A shell may have gaps between its marks, so its centre is a mean and needn't be a level. Weight in a distant band can pull a mark far out, and the centre too.", "The U lowers the filled states of the shell that it acts on and raises the empty ones, so these figures depend on its size.", "The shares of the highest filled and the lowest empty state are means over any states that are degenerate with them. Those within 0.3 eV can differ, since a flatter band nearby can outweigh that state.", "The rest of the states lies in shells that aren't named, such as most elements' outer s, or in no orbital, as between the atoms. Most metals' empty p shells aren't projected on, so their neighbours' counts and shares take in part of that weight.", "The empty d shell of Ba is projected on for the shares, and not for the counts.", "The d shells of Ba and Yb are wide enough to take in part of the neighbours' states, so their weight in the filled states can be too high.", "These states are calculated without spin–orbit coupling, which would split Ba 5p and Yb 4f.", "The remaining notes are on the crystal's structure and ground state.", "r²SCAN binds trivalent Yb too weakly, by about 0.6 eV for each Yb atom beyond its usual error, and divalent YbCl₂ by 0.4, in our tests against measurement. It also puts Yb's filled 4f levels too high, which narrows the gap of a compound of divalent Yb or closes it.", "Beside the open 4f shell of trivalent Ce, Eu or Yb, the gap in r²SCAN+U usually opens at the 4f levels, and was 4 to 8 times too narrow in our tests on five oxides.", "r²SCAN+U can choose the wrong magnetic order, or give one to a crystal that really has none.", "With a U, an order of the d orbitals can distort a crystal far more than it really does."], "caution": "The crystal's structure or ground state is in some doubt; see the notes after the results.", "structure": {"cell": {"a": 6.271, "b": 10.84, "c": 10.271, "beta": 90.37}, "sites": [["Ba", "4a", 0, 0.1669, 0], ["Yb", "4a", 0.0065, 0.1668, 0.379], ["Co", "4a", 0.008, 0.4949, 0.4403], ["Co", "4a", 0.2605, 0.0922, 0.6856], ["Co", "4a", 0.2736, 0.4201, 0.1893], ["Co", "4a", 0.4896, 0.1708, 0.187], ["O", "4a", 0.0045, 0.4969, 0.2475], ["O", "4a", 0.0394, 0.0049, 0.7563], ["O", "4a", 0.2662, 0.2613, 0.2737], ["O", "4a", 0.273, 0.2601, 0.7331], ["O", "4a", 0.2819, 0.1034, 0.5067], ["O", "4a", 0.2852, 0.4445, 0.0005], ["O", "4a", 0.4342, 0.1701, 0.0005]], "relaxed_in": "r²SCAN+U (U = 2.3 eV on Co)", "starting_structure": "a measured one from the Crystallography Open Database"}, "values": {"filled_shells": {"Ba 5p": {"electrons_per_atom": 5.9, "centre_eV": -12.05, "lower_mark_eV": -12.1, "upper_mark_eV": -11.6}, "Yb 5d": {"electrons_per_atom": 1.2, "centre_eV": -3.79, "lower_mark_eV": -5.6, "upper_mark_eV": -1.4}, "Yb 4f": {"electrons_per_atom": 13.1, "centre_eV": -1.59, "lower_mark_eV": -2.7, "upper_mark_eV": -0.6}, "Co 3d": {"electrons_per_atom": 7.1, "centre_eV": -3.29, "lower_mark_eV": -6.3, "upper_mark_eV": -0.6}, "O 2p": {"electrons_per_atom": 5.2, "centre_eV": -3.33, "lower_mark_eV": -5.5, "upper_mark_eV": -1.0}}, "shares_within_0.3_eV_of_the_valence_band_top_percent": {"Co 3d": 54, "O 2p": 35, "Yb 4f": 8, "Yb 5d": 1, "Ba 5d": 1, "the rest": 2}, "shares_within_0.3_eV_of_the_conduction_band_bottom_percent": {"Yb 4f": 85, "O 2p": 8, "Co 3d": 6, "the rest": 1}, "shares_of_the_highest_filled_state_percent": {"Co 3d": 45, "O 2p": 39, "Yb 4f": 13, "Yb 5d": 1, "the rest": 2}, "shares_of_the_lowest_empty_state_percent": {"Yb 4f": 91, "O 2p": 5, "Co 3d": 3, "the rest": 1}, "other_spins_edge_below_the_valence_band_top_eV": 0.04, "other_spins_edge_above_the_conduction_band_bottom_eV": 2.21, "top_and_bottom_have_opposite_spins": false}, "ground_state": {"method": "r²SCAN+U", "program": "our DFT code", "energy_above_hull_meV_per_atom": 0, "magnetic_order": "ferrimagnetic"}, "notes_on_the_results": {"notes": ["The highest energy at which Ba 5p holds most of the states is −11.92 eV, and the next band begins 4.75 eV above that.", "The remaining notes are on the crystal's structure and ground state.", "The crystal's relaxation began in space group P31c with 26 atoms in the primitive cell, and didn't keep that symmetry.", "One structure of this formula that might lie lower, BaYbCo₄O₇ (from the Materials Project, space group Pna2_1, with 52 atoms in its primitive cell), went uncalculated, so the energy above the hull may be too low.", "The electrons with a U may settle in several states, and this is the lowest that a search found in this cell."]}, "run_times": {"this_property": ["Our DFT code, r²SCAN+U single point with density of states, 2 runs (26 atoms, 108 k-points, 600-point k-mesh for the density of states, spin-polarised): 14 to 18 min each on 16 vCPUs (AMD EPYC).", "Of these, the runs added for the analysis of the shells (methods run: r²SCAN+U) used 4.9 vCPU-hours.", "Of these, the runs added for the analysis of the band edges (methods run: r²SCAN+U) used 3.6 vCPU-hours.", "A calculation may also rest on runs that weren't added for it."]}}